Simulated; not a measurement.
{"series": "Core levels of the products of the adsorption of chlorinating gases on bare Cu(111)", "what_changes": "the gas", "about": "These values are gathered from the members' own records, and the series may have further members that aren't given here. A pair of members is compared in the methods that have both. The methods disagree on it if two put it in opposite orders, each by more than any stated margin, and it's otherwise too close to tell if one is within that margin. Signs are counted likewise. A percentage is null where the mean size is within the margin. Agreement between methods doesn't show that they're right.", "quantities": [{"quantity": "Cl 2p3/2 binding energy from the Fermi level, in eV", "methods_and_checks": ["Plane-wave PAW DFT in VASP 6.6.1, as the difference of total energies with and without a core hole, corrected on a surface for the hole's periodic images. Each functional takes the same structure, which r²SCAN+rVV10 in our DFT code relaxed, mostly from a learned potential's proposal. Each element's binding energies are tied to one measured line, so the functionals' agreement on their size shows little, and it's their changes between members that test them. The runs have a frozen core, and on our test molecules r²SCAN's 2p shifts of Al, Si, P and S were on average 6 to 7% larger than all-electron PySCF's, by up to 0.6 eV, and some metals' were off by as large a share or more. A small shift whose initial- and final-state parts nearly cancel can be off by a larger one. A member with unlike atoms of an element gives the sort that its note names. Unless the quantity names an element, that atom can be of another element from one member to the next, as the one that binds comes first. Outside metals each face has its own zero, its vacuum level, so a change of binding energy between faces includes that of their potentials, and spectra wouldn't show it as it stands. Members can differ in their site and coverage, and their own records have the known errors."], "members": [{"member": "Cl2", "note": "2p3/2 of Cl, bonded to 3 Cu of the surface", "r²SCAN": 198.29, "RPBE": 198.37, "PBEsol": 198.37}, {"member": "CCl4", "note": "2p3/2 of Cl, bonded to 3 Cu of the surface; its sort is unchecked against measurements", "r²SCAN": 198.32, "RPBE": 198.37, "PBEsol": 198.39}, {"member": "SOCl2", "note": "2p3/2 of Cl, bonded to 3 Cu of the surface", "r²SCAN": 198.25, "RPBE": 198.33, "PBEsol": 198.35}, {"member": "SO2Cl2", "note": "2p3/2 of Cl, bonded to 3 Cu of the surface; its sort is unchecked against measurements", "r²SCAN": 198.33, "RPBE": 198.39, "PBEsol": 198.43}], "agreement": {"margin": 0.1, "all methods": {"on_each_member's_sign": {"agree": 4, "disagree": 0}, "on_each_pair's_order": {"agree": 0, "disagree": 0, "too_close_to_tell": 6}}, "RPBE against r²SCAN": {"on_each_member's_sign": {"agree": 4, "disagree": 0}, "on_each_pair's_order": {"agree": 0, "disagree": 0, "too_close_to_tell": 6}, "mean_difference": 0.0675, "mean_absolute_difference_as_percent_of_the_mean_size": 0.0, "mean_absolute_difference_in_changes_between_members_as_percent_of_their_mean_size": null}, "PBEsol against r²SCAN": {"on_each_member's_sign": {"agree": 4, "disagree": 0}, "on_each_pair's_order": {"agree": 0, "disagree": 0, "too_close_to_tell": 6}, "mean_difference": 0.0875, "mean_absolute_difference_as_percent_of_the_mean_size": 0.0, "mean_absolute_difference_in_changes_between_members_as_percent_of_their_mean_size": null}}}, {"quantity": "shift of the named atom's line from the free molecule's, in eV", "methods_and_checks": ["Plane-wave PAW DFT in VASP 6.6.1, as the difference of total energies with and without a core hole, corrected on a surface for the hole's periodic images. Each functional takes the same structure, which r²SCAN+rVV10 in our DFT code relaxed, mostly from a learned potential's proposal. Each element's binding energies are tied to one measured line, so the functionals' agreement on their size shows little, and it's their changes between members that test them. The runs have a frozen core, and on our test molecules r²SCAN's 2p shifts of Al, Si, P and S were on average 6 to 7% larger than all-electron PySCF's, by up to 0.6 eV, and some metals' were off by as large a share or more. A small shift whose initial- and final-state parts nearly cancel can be off by a larger one. A member with unlike atoms of an element gives the sort that its note names. Unless the quantity names an element, that atom can be of another element from one member to the next, as the one that binds comes first. Outside metals each face has its own zero, its vacuum level, so a change of binding energy between faces includes that of their potentials, and spectra wouldn't show it as it stands. Members can differ in their site and coverage, and their own records have the known errors."], "members": [{"member": "Cl2", "note": "2p3/2 of Cl, bonded to 3 Cu of the surface; counted from free Cl2's Cl bonded to Cl", "r²SCAN": -4.77, "RPBE": -4.86, "PBEsol": -4.62}, {"member": "CCl4", "note": "2p3/2 of Cl, bonded to 3 Cu of the surface; counted from free CCl4's Cl bonded to C; its sort is unchecked against measurements", "r²SCAN": -3.7, "RPBE": -3.78, "PBEsol": -3.54}, {"member": "SOCl2", "note": "2p3/2 of Cl, bonded to 3 Cu of the surface; counted from free SOCl2's Cl bonded to S", "r²SCAN": -3.32, "RPBE": -3.38, "PBEsol": -3.15}, {"member": "SO2Cl2", "note": "2p3/2 of Cl, bonded to 3 Cu of the surface; counted from free SO2Cl2's Cl bonded to S; its sort is unchecked against measurements", "r²SCAN": -4.14, "RPBE": -4.18, "PBEsol": -3.94}], "agreement": {"margin": 0.1, "all methods": {"on_each_member's_sign": {"agree": 4, "disagree": 0}, "on_each_pair's_order": {"agree": 6, "disagree": 0}}, "RPBE against r²SCAN": {"on_each_member's_sign": {"agree": 4, "disagree": 0}, "on_each_pair's_order": {"agree": 6, "disagree": 0}, "mean_difference": -0.0675, "mean_absolute_difference_as_percent_of_the_mean_size": 1.7, "mean_absolute_difference_in_changes_between_members_as_percent_of_their_mean_size": 3.5}, "PBEsol against r²SCAN": {"on_each_member's_sign": {"agree": 4, "disagree": 0}, "on_each_pair's_order": {"agree": 6, "disagree": 0}, "mean_difference": 0.17, "mean_absolute_difference_as_percent_of_the_mean_size": 4.3, "mean_absolute_difference_in_changes_between_members_as_percent_of_their_mean_size": 3.3}}}, {"quantity": "shift from the substrate's own line, of a surface atom that the species has changed, in eV", "methods_and_checks": ["Plane-wave PAW DFT in VASP 6.6.1, as the difference of total energies with and without a core hole, corrected on a surface for the hole's periodic images. Each functional takes the same structure, which r²SCAN+rVV10 in our DFT code relaxed, mostly from a learned potential's proposal. Each element's binding energies are tied to one measured line, so the functionals' agreement on their size shows little, and it's their changes between members that test them. The runs have a frozen core, and on our test molecules r²SCAN's 2p shifts of Al, Si, P and S were on average 6 to 7% larger than all-electron PySCF's, by up to 0.6 eV, and some metals' were off by as large a share or more. A small shift whose initial- and final-state parts nearly cancel can be off by a larger one. A member with unlike atoms of an element gives the sort that its note names. Unless the quantity names an element, that atom can be of another element from one member to the next, as the one that binds comes first. Outside metals each face has its own zero, its vacuum level, so a change of binding energy between faces includes that of their potentials, and spectra wouldn't show it as it stands. Members can differ in their site and coverage, and their own records have the known errors."], "members": [{"member": "Cl2", "note": "2p3/2 of surface Cu bonded to 9 Cu, and to Cl of the species", "r²SCAN": -0.22, "RPBE": -0.23, "PBEsol": -0.23}, {"member": "CCl4", "note": "2p3/2 of surface Cu bonded to 9 Cu, and to Cl of the species; its sort is unchecked against measurements", "r²SCAN": -0.19, "RPBE": -0.2, "PBEsol": -0.2}, {"member": "SOCl2", "note": "2p3/2 of surface Cu bonded to 9 Cu, and to O of the species", "r²SCAN": -0.32, "RPBE": -0.31, "PBEsol": -0.29}, {"member": "SO2Cl2", "note": "2p3/2 of surface Cu bonded to 9 Cu, and to O of the species; its sort is unchecked against measurements", "r²SCAN": -0.27, "RPBE": -0.27, "PBEsol": -0.26}], "agreement": {"margin": 0.1, "all methods": {"on_each_member's_sign": {"agree": 4, "disagree": 0}, "on_each_pair's_order": {"agree": 0, "disagree": 0, "too_close_to_tell": 6}}, "RPBE against r²SCAN": {"on_each_member's_sign": {"agree": 4, "disagree": 0}, "on_each_pair's_order": {"agree": 1, "disagree": 0, "too_close_to_tell": 5}, "mean_difference": -0.0025, "mean_absolute_difference_as_percent_of_the_mean_size": 3.0, "mean_absolute_difference_in_changes_between_members_as_percent_of_their_mean_size": null}, "PBEsol against r²SCAN": {"on_each_member's_sign": {"agree": 4, "disagree": 0}, "on_each_pair's_order": {"agree": 0, "disagree": 0, "too_close_to_tell": 6}, "mean_difference": 0.005, "mean_absolute_difference_as_percent_of_the_mean_size": 6.0, "mean_absolute_difference_in_changes_between_members_as_percent_of_their_mean_size": null}}}, {"quantity": "S 2p3/2 binding energy from the Fermi level, in eV", "methods_and_checks": ["Plane-wave PAW DFT in VASP 6.6.1, as the difference of total energies with and without a core hole, corrected on a surface for the hole's periodic images. Each functional takes the same structure, which r²SCAN+rVV10 in our DFT code relaxed, mostly from a learned potential's proposal. Each element's binding energies are tied to one measured line, so the functionals' agreement on their size shows little, and it's their changes between members that test them. The runs have a frozen core, and on our test molecules r²SCAN's 2p shifts of Al, Si, P and S were on average 6 to 7% larger than all-electron PySCF's, by up to 0.6 eV, and some metals' were off by as large a share or more. A small shift whose initial- and final-state parts nearly cancel can be off by a larger one. A member with unlike atoms of an element gives the sort that its note names. Unless the quantity names an element, that atom can be of another element from one member to the next, as the one that binds comes first. Outside metals each face has its own zero, its vacuum level, so a change of binding energy between faces includes that of their potentials, and spectra wouldn't show it as it stands. Members can differ in their site and coverage, and their own records have the known errors."], "members": [{"member": "SOCl2", "note": "2p3/2 of S in OS, bonded to O, and to 2 Cu of the surface", "r²SCAN": 162.19, "RPBE": 162.29, "PBEsol": 162.39}, {"member": "SO2Cl2", "note": "2p3/2 of S in O2S, bonded to 2 O; its sort is unchecked against measurements", "r²SCAN": 163.7, "RPBE": 163.72, "PBEsol": 163.83}], "agreement": {"margin": 0.1, "all methods": {"on_each_member's_sign": {"agree": 2, "disagree": 0}, "on_each_pair's_order": {"agree": 1, "disagree": 0}}, "RPBE against r²SCAN": {"on_each_member's_sign": {"agree": 2, "disagree": 0}, "on_each_pair's_order": {"agree": 1, "disagree": 0}, "mean_difference": 0.06, "mean_absolute_difference_as_percent_of_the_mean_size": 0.0, "mean_absolute_difference_in_changes_between_members_as_percent_of_their_mean_size": 5.3}, "PBEsol against r²SCAN": {"on_each_member's_sign": {"agree": 2, "disagree": 0}, "on_each_pair's_order": {"agree": 1, "disagree": 0}, "mean_difference": 0.165, "mean_absolute_difference_as_percent_of_the_mean_size": 0.1, "mean_absolute_difference_in_changes_between_members_as_percent_of_their_mean_size": 4.6}}}, {"quantity": "O 1s binding energy from the Fermi level, in eV", "methods_and_checks": ["Plane-wave PAW DFT in VASP 6.6.1, as the difference of total energies with and without a core hole, corrected on a surface for the hole's periodic images. Each functional takes the same structure, which r²SCAN+rVV10 in our DFT code relaxed, mostly from a learned potential's proposal. Each element's binding energies are tied to one measured line, so the functionals' agreement on their size shows little, and it's their changes between members that test them. The runs have a frozen core, and on our test molecules r²SCAN's 2p shifts of Al, Si, P and S were on average 6 to 7% larger than all-electron PySCF's, by up to 0.6 eV, and some metals' were off by as large a share or more. A small shift whose initial- and final-state parts nearly cancel can be off by a larger one. A member with unlike atoms of an element gives the sort that its note names. Unless the quantity names an element, that atom can be of another element from one member to the next, as the one that binds comes first. Outside metals each face has its own zero, its vacuum level, so a change of binding energy between faces includes that of their potentials, and spectra wouldn't show it as it stands. Members can differ in their site and coverage, and their own records have the known errors."], "members": [{"member": "SOCl2", "note": "1s of O in OS, bonded to S, and to Cu of the surface", "r²SCAN": 529.44, "RPBE": 529.51, "PBEsol": 529.68}, {"member": "SO2Cl2", "note": "1s of O in O2S, bonded to S, and to Cu of the surface; its sort is unchecked against measurements", "r²SCAN": 530.73, "RPBE": 530.75, "PBEsol": 530.95}], "agreement": {"margin": 0.1, "all methods": {"on_each_member's_sign": {"agree": 2, "disagree": 0}, "on_each_pair's_order": {"agree": 1, "disagree": 0}}, "RPBE against r²SCAN": {"on_each_member's_sign": {"agree": 2, "disagree": 0}, "on_each_pair's_order": {"agree": 1, "disagree": 0}, "mean_difference": 0.045, "mean_absolute_difference_as_percent_of_the_mean_size": 0.0, "mean_absolute_difference_in_changes_between_members_as_percent_of_their_mean_size": 3.9}, "PBEsol against r²SCAN": {"on_each_member's_sign": {"agree": 2, "disagree": 0}, "on_each_pair's_order": {"agree": 1, "disagree": 0}, "mean_difference": 0.23, "mean_absolute_difference_as_percent_of_the_mean_size": 0.0, "mean_absolute_difference_in_changes_between_members_as_percent_of_their_mean_size": 1.6}}}]}